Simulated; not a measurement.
{"material": "amorphous In₃₃Zn₂₉Ga₂₅Sn₁₃ oxide", "family": "amorphous oxide semiconductors", "design": {"base": "In", "second": "Zn", "second_percent": 29, "third": "Ga", "third_percent": 25, "fourth": "Sn", "fourth_percent": 13}, "nominal_atomic_percent": {"Ga": 10.33, "In": 13.64, "O": 58.68, "Sn": 5.37, "Zn": 11.98}, "method": "The learned potential PET-MAD-S 1.6 cooled 6 melts of about 100 atoms (starting temperature 2800 to 3500 K) at 73 to 620 K/ps, with its pressure corrected to DFT's, to 45% of their starting temperature, and then to 300 K in a few ps. r²SCAN+rVV10 then relaxed each glass's atoms and volume at 0 K. Springs kept the hot anions from pairing. So fast a quench leaves more disorder than a real glass has, and the composition may really crystallise or unmix. VASP then calculated the cells in r²SCAN+rVV10 at one k-point, without spin. A cell counts as relaxed if no force is over 0.15 eV/Å. A learned potential proposes how the ions follow a strain or a field, and directions in which it slides are pinned. That can leave one cell's modulus a fifth too high. The moduli are Voigt's averages, an upper bound. Neighbours are counted within 1.32 times the cation's usual distance to its three nearest anions, and their means are over the cations. The mean bond length averages each kind of bond's median. The formation energy is from the elements' crystals and molecules, whose runs had their own cutoff and k-meshes, with no correction. The electrons' responses are plain r²SCAN's. ε∞ is from our DFT code, by perturbation theory on a 3×3×3 mesh, with the cells as VASP had relaxed them. The ions' part of κ is VASP's, with Born charges from a finite field at one k-point. The spectrum is VASP's, of independent electrons on a 3×3×3 mesh, with the empty bands raised by HSE06's shift. Tauc's line is fitted where α is 30,000 to 200,000 per cm, and no gap is given where it ends well below the cells' lowest transitions. The index is at 633 nm, from our DFT code's ε∞, with that spectrum's dispersion.", "check_against_measurements": {"summary": "Against measurements on dense films and bulk glasses of oxides and oxynitrides, this method's mean error, and its root-mean-square error in a change, were: density 1% low and 5% (45 cases); Young's modulus 18% low and 21% (29 cases); index 1% high and 3% (34 cases); dielectric constant κ 3% low and 37% (76 cases); Tauc gap 13% low and 23% (31 cases, and 1 with no value). Over amorphous materials of all sorts, they were 1% high and 2% for 50 bond lengths, and 1% high and 13% for 53 coordination numbers. No formation energy or thermal conductivity was compared. Those cases had ε∞ from VASP's finite field at one k-point, so the index and κ with our DFT code's ε∞ haven't been compared with measurements.", "properties": {"density": {"bar": "met", "least_change_taken_as_resolved": "12%"}, "Young's modulus": {"bar": "missed, with an error in a change of 21% (23% among films), against a bar of 11% and 64% for predicting no change", "least_change_taken_as_resolved": "26%"}, "refractive index": {"bar": "missed, with an error in a change of 4.1% among films, against a bar of 3.5% and 19% for predicting no change", "least_change_taken_as_resolved": "7%"}, "dielectric constant κ": {"bar": "missed, with an error in a change of 37% (45% among films), against a bar of 15% and 90% for predicting no change", "least_change_taken_as_resolved": "57%"}, "mean bond length": {"bar": "missed, with an error in a change of 2.7% among films, against a bar of 2% and 22% for predicting no change", "least_change_taken_as_resolved": "4%"}, "mean coordination number": {"bar": "missed, with an error in a change of 13% (15% among films), against a bar of 10% and 69% for predicting no change", "least_change_taken_as_resolved": "17%"}}}, "density_g_per_cm3": {"mean": 6.177, "standard_error": 0.094, "cells": 6}, "youngs_modulus_gpa": {"mean": 107.775, "standard_error": 5.244, "cells": 6}, "refractive_index": {"mean": 2.097, "standard_error": 0.023, "cells": 4}, "static_dielectric_constant": {"mean": 14.878, "standard_error": 1.339, "cells": 4}, "mean_coordination": {"mean": 5.012, "standard_error": 0.047, "cells": 6}, "mean_bond_length_angstrom": {"mean": 2.044, "standard_error": 0.004, "cells": 6}, "formation_energy_ev_per_atom": {"mean": -1.78, "standard_error": 0.009, "cells": 6}, "reuss_lower_bound_on_youngs_modulus_gpa": 97.878, "neighbours": {"Ga": {"O": {"number": 4.484, "median_distance_angstrom": 1.892}}, "In": {"O": {"number": 5.707, "median_distance_angstrom": 2.159}}, "O": {"Ga": {"number": 0.79, "median_distance_angstrom": 1.892}, "In": {"number": 1.33, "median_distance_angstrom": 2.159}, "Sn": {"number": 0.5, "median_distance_angstrom": 2.043}, "Zn": {"number": 0.912, "median_distance_angstrom": 2.008}}, "Sn": {"O": {"number": 5.5, "median_distance_angstrom": 2.043}}, "Zn": {"O": {"number": 4.458, "median_distance_angstrom": 2.008}}}, "notes_on_the_results": {"remarks": ["2 of the 6 melts showed Bragg peaks at first, and ended amorphous only when cooled again, faster.", "HSE06's highest filled and lowest empty levels at Γ, which may be a defect's, lie 2.36, 2.34, 2.44, 2.24 eV apart in the cells. It puts the six levels on each side of the gap 1.18 eV further apart, on average, than r²SCAN does.", "No Tauc gap is given, since the fitted line ends below the cells' lowest transitions.", "The cells' own indices are 2.043, 2.074, 2.141, 2.128, and those cells' mean density is 6.104 g/cm³."]}, "run_times": ["r²SCAN response to a field in our DFT code, 4 runs (99 to 102 atoms): 27 to 33 s each on one H100."]}